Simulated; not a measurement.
{"formula": "ScNi4Sn", "space_group": "F-43m", "property": "phonon-limited electrical resistivity", "method": {"name": "Harmonic phonons and their coupling to the electrons by linear response in r²SCAN, without spin–orbit coupling, and then the Boltzmann equation, whose result our own script scales to the converged plasma energy", "program": "dft", "known_error": "In our tests it gave 0.35 to 1.6 times the measured resistivities of 37 compounds, and typically 0.85 times."}, "notes": ["The mesh of phonons stands for a supercell 12 Å wide. The electrons' smearing of 0.4 eV, with which the phonons were calculated, can hide a weak charge-density wave. For the sums over the Fermi surface, the phonons and their coupling were interpolated onto a much denser mesh.", "The wire is a square one along an edge of the cubic cell, whose walls scatter every electron diffusely. Wires in other directions may differ: in our two tests on cubic metals, they gave up to 7% more in NiAl, and about twice as much in ReO₃.", "In our tests on 20 superconductors, λ in r²SCAN was typically 1.5 times the value inferred from experiment."], "caution": "Some of these results are doubtful; see the notes after them.", "values": {"resistivity_300K_microohm_cm": 53, "resistivity_rise_300K_percent_per_K": 0.36, "resistivity_77K_microohm_cm": 9.2, "resistivity_of_8nm_wire_along_best_of_three_axes_300K_microohm_cm": 66, "current_weighted_mean_free_path_300K_nm": 3.2, "drude_lifetime_300K_fs": 11, "electronic_thermal_conductivity_by_wiedemann_franz_300K_W_per_m_K": 14, "plasma_energy_eV": 3.0, "root_mean_square_fermi_speed_1e6_m_per_s": 0.27, "states_of_both_spins_at_fermi_level_per_eV_per_atom": 0.6, "electron_phonon_coupling_lambda": 0.38, "transport_electron_phonon_coupling": 0.38, "phonon_energy_below_which_half_of_the_transport_coupling_lies_meV": 12, "phonon_energy_below_which_half_of_the_resistivity_at_77K_lies_meV": 10}, "structure": {"cell": {"a": 6.837}, "sites": [["Sc", "4a", 0, 0, 0], ["Ni", "16e", 0.6249, 0.6249, 0.6249], ["Sn", "4c", 0.25, 0.25, 0.25]], "relaxed_in": "r²SCAN", "starting_structure": "a measured one from the Crystallography Open Database"}, "ground_state": {"method": "r²SCAN", "program": "dft", "energy_above_hull_meV_per_atom": 0, "magnetic_order": "none"}, "notes_on_the_results": {"notes": ["The density of states is averaged over much less than 0.1 eV, and a mean over that range differs from it.", "In μΩ cm, the resistivity is 1207 times the transport coupling, λ_tr, over the square of the plasma energy in eV, times 0.96 for how fully 300 K excites the phonons, and times 1.05 for the rest: the current favours the states that scatter least, and the bands change within kT of the Fermi level. The rise with temperature and the value at 77 K are by Ziman's formula, which at 77 K lay 10 to 80% above the full Boltzmann equation in our tests.", "The mean free path isn't scaled to the converged plasma energy, and its convergence with the mesh for the Fermi surface wasn't checked. With an eighth of the points on the mesh for the Fermi surface, the resistivity comes out 6% higher, and the wire's differs by 11%. That is usually mostly the coarser mesh's own error, and no error bar. The full mesh's density of states is within 3% of the converged one. The phonons' own mesh wasn't refined. At q = (0.5, 0.5, 0.5) in the reciprocal axes of the cell that is given, where a distortion would double the primitive cell, the phonons are merely interpolated, so an instability there could be missed."]}, "run_times": {"this_property": ["r²SCAN single point, 2 runs (6 atoms): 6 s (5×5×5 k-mesh) and 9 s (10×10×10 k-mesh) on 4 vCPUs (AMD EPYC).", "r²SCAN relaxation (6 atoms, 8×8×8 k-mesh, 2 steps): 8 s on 4 vCPUs (AMD EPYC).", "r²SCAN DFPT electron–phonon coupling with its ground state, Boltzmann resistivity and Eliashberg equations (6 atoms, 432 k-points, 16-point q-mesh, 8,192-point fine k- and q-mesh): 48 min on 16 vCPUs (AMD EPYC).", "Together these used 13 vCPU-hours."]}}